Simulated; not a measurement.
{"step": "OH* → H* + O*", "covered_by": "O*, 16 in the cell, or 11.8 a nm²", "face": "Mo₃Si(110)", "about": "Part of a network of reactions for the thermal atomic layer deposition of Mo3Si on itself. The slab was cut from the crystal at rev-vdW-DF2's lattice (a = 4.891 Å), and is 6.7 Å thick, with its lowest 44% of atoms held and Si outermost. In rev-vdW-DF2 it had the lowest surface energy of 15 endings of 5 low-index faces that aren't polar, each in its smallest cell, at chemical potentials midway between those of the film's equilibria with its two neighbouring solids. In rev-vdW-DF2's tests of this slab with Cl, CO and an adatom, a finer k-mesh than the energies' moved an energy of adsorption by up to 0.008 eV (0.5%), a wider cell (where the site was the same) by 0.005 eV (0.3%), and more held layers by 0.05 eV (3.1%), where the percentages are of those energies' mean size.", "method": "Plane-wave PAW DFT in our DFT code. rev-vdW-DF2 made the structures and vibrations, from starts that learned potentials proposed, and r²SCAN+rVV10, optB88-vdW and RPBE are single points on those structures. optB88-vdW is close kin to rev-vdW-DF2, so their agreement shows little. RPBE has no dispersion, so it binds large fragments too weakly, to the slab and to each other. A star marks what is adsorbed. Energies are electronic, with no zero-point energy unless they say so. PET-MAD ran with D3 dispersion. The slab is Mo48Si24, with its lowest 32 atoms held, in a cell of 1.35 nm² by 22.5 Å, with a dipole correction. Its k-mesh is 2×2 shifted for structures and 3×3 shifted for energies, which are extrapolated from a Gaussian smearing of 0.2 eV. Each energy had a search for lower electronic states. rev-vdW-DF2's also tested for a magnet, and the other methods have spin only where it found one. In a bond or a structure the slab's atoms are marked (s) and the layer's (l), and z is from the slab's highest atom under the layer alone. Atoms count as bonded within 1.22 times the sum of their covalent radii plus 0.1 Å, and hollows of different stacking aren't told apart. Wavenumbers are with the slab held still, so by the reduced mass the stretch of a bond to one of its atoms is too low, by up to about half where that atom is much the lighter. The layer is held still too, so the stretch of a heavy atom's bond to one of its light atoms can be several times too low. The layer's copies are spectators, and whatever the equation names is added to them. Every structure has that same count, which stay whole on the slab but are arranged anew, and its energy is taken against the layer alone, as its own search arranged it, which needn't be the lowest way. What is added can squeeze the spectators into the rest of a small cell, which can cost more than on a wide face at this coverage. Only a metal atom that is added, bare or in a complex, may bond to spectators, and not if one of its ligands is their like. Any other bond to one counts as another species, and so as another step. Whether such a layer would form, or last at a process's temperature, isn't tested here. Each reactant and product is at its lowest found, in a cell of its own with the whole layer.", "the_layer_alone_in_rev-vdW-DF2": {"copies_by_their_bonds": {"O to 2 Mo and 1 Si": 14, "O to 2 Si": 2}, "it_rebuilds_the_face": "It moves atoms of the slab by up to about 1.1 Å."}, "search": "The learned potential PET-MAD began 18 scans and 40 guesses with the bonds half made, tried tops in 64 further arrangements of the spectators, and refined the lowest. DFT tried 2 of its lowest paths, and a lower one may exist. Moves between sites, of the spectators too, are taken to be faster than the step.", "known_errors": ["Against 15 barriers of small molecules on Ru, Rh, Ir and NiAl, derived from measurements (three are those of functionals that match molecular beams, one of them RPBE), the mean absolute error was 0.41 eV (46% of the mean size) in rev-vdW-DF2, 0.50 (55%) in r²SCAN+rVV10, 0.35 (39%) in optB88-vdW and 0.16 (18%) in RPBE. On average rev-vdW-DF2 put the 7 from the gas 0.56 eV (77%) too low, the 5 splittings on the surface 0.29 eV (31%) too low and the 3 recombinations 0.28 eV (22%) too high. In rev-vdW-DF2, 29 differences between them of over 0.2 eV (0.87 on average) were 58% off, and 86% had the right sign. So rev-vdW-DF2 missed our pass mark (0.2 eV and 25%, with differences under 50% off and 85% right in sign). RPBE met it. Trends between faces are barely tested. No measured case had a halogen, a precursor or a large ligand, or was on Mo or a silicide.", "That check is of clean faces. Among spectators only two values were checked, water's binding among O on Ru and CO's barrier to burning among O on Rh (with 0.44 of a layer, against the measured 0.5), and the mean absolute error was 0.18 eV (20% of the mean size) in rev-vdW-DF2, 0.33 (37%) in r²SCAN+rVV10, 0.18 (21%) in optB88-vdW and 0.27 (30%) in RPBE. These are too few for a pass.", "A lower arrangement may exist. A fragment that is no step's reactant has seldom had such a start.", "Of 161 random states and tops on covered faces, a search twice as long from another seed found one lower by over 0.1 eV for 29 (18%), by 1.12 eV at most, and only a higher one for 25. It found one for 1 of the 2 that had none.", "In 14 random cases with no spin in the narrower cells, VASP's r²SCAN+rVV10 gave the saddles' heights over their two ends within 0.008 eV of this program's on average (1.0% of their mean size), and 0.04 eV at worst."], "outcome": "The top is a saddle that was converged on DFT's forces, with a negative curvature along its mode. DFT relaxations from its two sides gave the structures before and after it. Those could stop at 0.05 eV/Å, so either may be a shelf and no true minimum.", "top_above_the_reactants_eV": {"covered": {"rev-vdW-DF2": 1.43, "r²SCAN+rVV10": 1.34, "optB88-vdW": 1.5, "RPBE": 1.89, "range": "0.55 eV, 36% of their mean size (0.16 eV without RPBE)"}, "clean": {"rev-vdW-DF2": 1.01, "r²SCAN+rVV10": 1.11, "optB88-vdW": 1.06, "RPBE": 1.25}}, "top_above_the_products_eV": {"covered": {"rev-vdW-DF2": 0.95, "r²SCAN+rVV10": 1.06, "optB88-vdW": 0.91, "RPBE": 1.17, "range": "0.26 eV, 25% of their mean size (0.15 eV without RPBE)"}, "clean": {"rev-vdW-DF2": 0.97, "r²SCAN+rVV10": 1.03, "optB88-vdW": 0.99, "RPBE": 0.9}}, "reaction_energy_eV": {"covered": {"rev-vdW-DF2": 0.49, "r²SCAN+rVV10": 0.28, "optB88-vdW": 0.59, "RPBE": 0.72, "range": "0.44 eV, 85% of their mean size (0.31 eV without RPBE)", "signs": "agree"}, "clean": {"rev-vdW-DF2": 0.04, "r²SCAN+rVV10": 0.08, "optB88-vdW": 0.07, "RPBE": 0.34}}, "rise_of_the_top_from_the_clean_face_eV": {"rev-vdW-DF2": -0.05, "r²SCAN+rVV10": -0.35, "optB88-vdW": -0.18, "RPBE": 0.24, "range": "0.59 eV, 288% of their mean size (0.30 eV without RPBE)", "signs": "differ, but only by RPBE's"}, "rates": {"about": "By transition-state theory, at kT/h over the highest in free energy of the top and the two sides, with no tunnelling, diffusion or count of equivalent paths. Where two fragments meet, a constant is per site, and is to be multiplied by both coverages. The adsorbate's atoms vibrate harmonically on a rigid slab, with imaginary modes and those under 50 cm⁻¹ raised to that, which understates the entropy of what is loosely bound. They leave out the layer's own vibrations and the entropy of its arrangements.", "°C": [200, 300, 400], "forward": {"rev-vdW-DF2_zero_point_change_to_the_top_eV": -0.15, "rev-vdW-DF2_prefactor_over_the_top_at_300_°C_per_s": "2.5e+12", "log10_rate_constant_per_s": {"rev-vdW-DF2": [-1.3, 1.1, 2.8], "r²SCAN+rVV10": [-0.3, 1.9, 3.5], "optB88-vdW": [-2.0, 0.5, 2.3], "RPBE": [-6.1, -2.9, -0.6], "range": [5.8, 4.8, 4.1], "range_without_RPBE": [1.7, 1.4, 1.2]}}, "backward": {"rev-vdW-DF2_zero_point_change_to_the_top_eV": -0.06, "rev-vdW-DF2_prefactor_over_the_top_at_300_°C_per_s": "6.8e+12", "log10_rate_constant_per_s": {"rev-vdW-DF2": [3.3, 5.0, 6.2], "r²SCAN+rVV10": [2.1, 4.0, 5.4], "optB88-vdW": [3.7, 5.4, 6.5], "RPBE": [1.0, 3.1, 4.5], "range": [2.7, 2.3, 2.0], "range_without_RPBE": [1.6, 1.4, 1.1]}}}, "in_rev-vdW-DF2": {"apart": {"OH*": "O to 1 Si", "H*": "H to 1 Si", "O*": "O to 1 Mo and 1 Si"}, "along_the_path": {"before": {"eV_against_the_top_on_the_structures_mesh": -1.47, "parting_O1–H2_Å": 0.97, "bonded": "O to 1 Si"}, "top": {"eV_against_the_top_on_the_structures_mesh": 0.0, "parting_O1–H2_Å": 1.41, "bonded": "O to 1 Mo and 1 Si; H to 2 Mo"}, "after": {"eV_against_the_top_on_the_structures_mesh": -0.46, "parting_O1–H2_Å": 2.12, "bonded": "O to 1 Mo and 1 Si; H to 2 Mo"}}, "at_the_top": {"bonds_to_the_slab_Å": {"O1–Si(s)": [1.62], "O1–Mo(s)": [2.39], "H2–Mo(s)": [1.94, 2.1]}, "bader_charge_e": -1.27, "bader_charges_e": {"O1": -1.3, "H2": 0.03}, "work_function_eV": {"the_layer_alone": 5.89, "with_it": 5.88}, "wavenumbers_cm-1": "1145i 299 305 730 932 1239", "to_the_nearest_spectators_Å": ["H2–O(l) 2.52", "O1–O(l) 2.56", "O1–O(l) 2.60"], "structure_Å": "O1 0.00 0.00 0.84; H2 -0.57 -1.06 0.11; Mo(s) -1.49 0.23 -1.01; Si(s) 1.49 -0.52 0.46; Mo(s) -0.39 -2.80 -1.05; O(l) -3.03 -0.55 0.39; O(l) 1.53 -0.16 -1.21; O(l) 1.34 -2.17 0.34"}}, "notes_on_the_results": {"doubts": ["OH*, with the layer, moves an atom of the slab by about 1.53 Å, so it doesn't simply lie on the face as that was cut.", "H*, with the layer, moves an atom of the slab by about 1.11 Å, so it doesn't simply lie on the face as that was cut.", "O*, with the layer, moves an atom of the slab by about 1.15 Å, so it doesn't simply lie on the face as that was cut.", "The top, with the layer, moves an atom of the slab by about 1.16 Å, so it doesn't simply lie on the face as that was cut."]}, "run_times": ["a search for a fragment's layers with the learned potential PET-MAD (104 atoms): 3,660 s on 16 vCPUs (AMD EPYC).", "anneals by molecular dynamics, and relaxations with a learned potential, and not DFT (88 atoms): 90 s on one shared H100.", "relaxations with a learned potential, and not DFT (88 atoms): 2 s on one shared H100.", "rev-vdW-DF2 relaxation of a slab in our DFT code, 5 runs (88 atoms): 62 to 128 s each on 16 vCPUs (AMD EPYC).", "rev-vdW-DF2 single point on a slab in our DFT code, with a search for lower electronic states, 3 runs (88 to 90 atoms): 33 to 503 s each on 16 vCPUs (AMD EPYC).", "a search for a fragment's poses with the learned potential PET-MAD (74 atoms): 114 s on 16 vCPUs (AMD EPYC).", "a search for a step's saddles with the learned potential PET-MAD, 2 runs (74 to 90 atoms): 884 to 1,624 s each on 16 vCPUs (AMD EPYC, Intel Xeon).", "a search for a fragment's poses among spectators with the learned potential PET-MAD (90 atoms): 663 s on 16 vCPUs (AMD EPYC).", "rev-vdW-DF2 search for a saddle and its ends in our DFT code, with the learned potential PET-MAD choosing the steps (90 atoms): 709 s on 16 vCPUs (Intel Xeon).", "r²SCAN+rVV10 single point on a slab in our DFT code, with a search for lower electronic states, 2 runs (88 to 90 atoms): 220 to 309 s each on 16 vCPUs (AMD EPYC, Intel Xeon).", "optB88-vdW single point on a slab in our DFT code, with a search for lower electronic states, 2 runs (88 to 90 atoms): 45 to 63 s each on 16 vCPUs (AMD EPYC).", "RPBE single point on a slab in our DFT code, with a search for lower electronic states, 2 runs (88 to 90 atoms): 47 to 64 s each on 16 vCPUs (AMD EPYC).", "rev-vdW-DF2 force constants of an adsorbate by finite differences in our DFT code (90 atoms): 249 s on 16 vCPUs (Intel Xeon)."]}